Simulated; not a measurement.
{"formula": "Ag3Se2", "space_group": "C2/m", "property": "relaxed structure and formation energy", "method": {"name": "r²SCAN", "program": "dft", "known_error": "On compounds other than oxides and halides in our tests, it missed measured formation enthalpies by 0.06 eV per atom and volumes by 1.6% on average. Its competing phases and elements may have used any of our builds. Put on one zero, their energies agreed within 0.13 meV per atom in nine of ten, but about one magnetic run in fifty ended in another state."}, "notes": ["A learned potential took the relaxation's first steps, and DFT finished it. No distortion of lower symmetry was looked for, except any that an order of spins or orbitals brings, so the crystal may be unstable against one.", "The hull is built from a list of measured and predicted phases of these elements, in the same method. Most of those were relaxed by a learned potential and then loosely by DFT, which in a few left the potential's cell as it was.", "In our tests the cohesive energies of 22 transition metals missed by 0.4 eV per atom on average, and a compound carries its elements' errors in proportion.", "The states at the Fermi level are averaged over about 0.1 eV.", "A label such as Ag1 counts that element's sites, in the structure's order.", "The formation energy is relative to fcc Ag and trigonal Se."], "structure": {"cell": {"a": 13.874, "b": 4.065, "c": 9.481, "beta": 130.38}, "sites": [["Ag", "2a", 0, 0, 0], ["Ag", "2d", 0, 0.5, 0.5], ["Ag", "4i", 0.1101, 0, 0.8013], ["Ag", "4i", 0.1833, 0, 0.5544], ["Se", "4i", 0.2472, 0, 0.1848], ["Se", "4i", 0.438, 0, 0.7214]], "relaxed_in": "r²SCAN", "before_relaxation": {"source": "a calculated one from the Alexandria database", "space_group": "C2/m", "cell": {"a": 13.829, "b": 4.108, "c": 9.388, "beta": 128.81}, "sites": [["Ag", "2a", 0, 0, 0], ["Ag", "2d", 0, 0.5, 0.5], ["Ag", "4i", 0.1125, 0, 0.8046], ["Ag", "4i", 0.1848, 0, 0.5484], ["Se", "4i", 0.2489, 0, 0.189], ["Se", "4i", 0.44, 0, 0.7286]]}}, "values": {"formation_energy_eV_per_atom": -0.069, "energy_above_hull_meV_per_atom": 54, "cohesive_energy_eV_per_atom": 2.8, "band_gap_eV": 0.0, "states_at_fermi_level_per_eV_per_atom": 0.61, "unenhanced_sommerfeld_coefficient_mJ_per_K2_per_mol_of_atoms": 1.44, "density_g_per_cm3": 7.85, "volume_Å3_per_atom": 20.36, "magnetic_order": "none", "dimensions_of_bonding": 3, "is_polar": false, "nearest_neighbours_Å": {"Ag–Se": 2.65}, "neighbours": {"Ag1": "6 Se (2 at 2.65 and 4 at 2.98 Å, the nearest two 180° apart) and 2 Ag at 3.10 Å [AgSe₆ octahedron, uneven bonds, angles 85 to 95°]", "Ag2": "4 Se (2 at 2.74 and 2 at 2.77 Å) and 8 Ag (4 at 2.99 and 4 at 3.03 Å)", "Ag3": "5 Se (2 at 2.78, 1 at 2.81 and 2 at 2.84 Å) and 5 Ag (2 at 2.99, 2 at 3.10 and 1 at 3.19 Å)", "Ag4": "5 Se (1 at 2.78, 2 at 2.84 and 2 at 2.85 Å) and 6 Ag at 3.03 to 3.33 Å", "Se1": "7 Ag at 2.65 to 2.84 Å", "Se2": "8 Ag at 2.74 to 2.98 Å"}, "lowest_mixture_of_other_formulas": [{"formula": "Ag2Se", "space_group": "P2_12_12_1", "share_of_atoms": 0.8, "formation_energy_eV_per_atom": -0.132, "structure_is_from": "the Materials Project"}, {"formula": "AgSe2", "space_group": "Pnnm", "share_of_atoms": 0.2, "formation_energy_eV_per_atom": -0.088, "structure_is_by_analogy": true}], "energy_above_that_mixture_meV_per_atom": 54}, "notes_on_the_results": {"notes": ["Through its 4 to 6 Se, each Ag shares faces with 0 to 2 Ag, edges with 8 to 11 Ag, and corners with 10 to 18 Ag (Ag–Se–Ag 119 to 164°).", "Another structure of this formula, one built by analogy with a form of Cu₃Se₂, in space group P-42_1m, lies 5 meV per atom below the crystal, which counts as a tie, and its volume is about 13% larger.", "No lower state came from starting with parallel or opposed spins."]}, "run_times": {"relaxation_and_ground_state": ["The learned potential PET-MAD, first guess at the structure, which DFT may not use (10 atoms): 15 s on 4 vCPUs (AMD EPYC).", "r²SCAN single point, 3 runs (10 atoms): from 20 s (192 k-points, light settings) to 35 s (48 k-points, spin-polarised) on 4 vCPUs (Intel Xeon), summing to 76 s.", "r²SCAN single point, 9 runs: from 5 s (10 atoms, 160 k-points, spin-polarised, light settings) to 39 s (20 atoms, 96 k-points, spin-polarised, light settings) on 16 vCPUs, summing to 2.6 min.", "r²SCAN relaxation, 2 runs (10 atoms): 28 s (192 k-points, 10 steps) and 65 s (480 k-points, 7 steps) on 16 vCPUs (Intel Xeon).", "r²SCAN single point with band energies (10 atoms, 240 k-points, bands at 309 k-points): 31 s on 16 vCPUs (Intel Xeon).", "Together these used 80 vCPU-minutes."]}}